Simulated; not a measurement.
{"formula": "Y3CuO", "space_group": "Cmcm", "property": "phonon-limited electrical resistivity", "method": {"name": "An attempt at harmonic phonons and their coupling to each spin's electrons by linear response in PBEsol, without spin–orbit coupling", "program": "dft", "known_error": "It leaves out magnons and disorder of the spins, and in our tests it gave 0.24 to 0.79 times the measured resistivities of seven magnets that are ordered at 300 K, and Fe's current a polarisation of 21%, against 77% measured in a film (arXiv:2412.20531)."}, "notes": ["It's in PBEsol since we don't run r²SCAN's linear response on magnets."], "caution": "The crystal's structure or ground state is in some doubt; see the notes after the results.", "values": {"resistivity_300K_microohm_cm": null}, "structure": {"cell": {"a": 3.594, "b": 12.058, "c": 9.406}, "sites": [["Y", "4c", 0, 0.0663, 0.25], ["Y", "8f", 0, 0.3713, 0.0639], ["Cu", "4c", 0, 0.751, 0.25], ["O", "4a", 0, 0, 0]], "relaxed_in": "r²SCAN", "starting_structure": "a calculated one from the Alexandria database"}, "ground_state": {"method": "r²SCAN", "program": "dft", "energy_above_hull_meV_per_atom": 40, "magnetic_order": "ferromagnetic", "kind_of_order_is_decided_in_this_method": false}, "notes_on_the_results": {"notes": ["No value is given. PBEsol loses its moments, so the response would be of another state than the ground state's. Either state may be the real one.", "The remaining notes are on the crystal's structure and ground state.", "The magnetic order is undecided, since the lowest states are too close to rank with confidence. DFT often gives a metal weak moments that the real one lacks, so this one's may not be real."]}, "run_times": {"this_property": ["PBEsol single point, 3 runs (10 atoms): from 14 s (81 k-points, spin-polarised) to 41 s (450 k-points, spin-polarised) on 4 vCPUs (AMD EPYC), summing to 75 s.", "PBEsol relaxation (10 atoms, 180 k-points, 6 steps): 29 s on 4 vCPUs (AMD EPYC).", "Together these used 6.9 vCPU-minutes."]}}